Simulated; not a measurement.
{"formula": "Sc2Pd5Au", "space_group": "Pbam", "property": "Bader charges", "method": {"name": "r²SCAN, with Bader's analysis of the density", "program": "our DFT code", "known_error": "In our tests on over 100 crystals, our DFT code's and VASP's mean charges of an element differed by 0.01 e in the median, and by about 0.3 e at most, in perchlorates, where our DFT code's match a calculation with all the electrons."}, "notes": ["A Bader charge is not an oxidation state: in a salt it's usually smaller, and in an alloy it also counts how the atoms share the space.", "Our own script averages the atoms' charges, and gives any maximum of the density on a bond between two like atoms of a non-metal or metalloid to those atoms.", "Electrons between the atoms, as in an electride, count as an atom's unless the density has a maximum there.", "The values leave out spin–orbit coupling."], "structure": {"cell": {"a": 5.633, "b": 11.26, "c": 4.023}, "sites": [["Sc", "4g", 0.2344, 0.1299, 0], ["Pd", "2b", 0, 0, 0.5], ["Pd", "4g", 0.2427, 0.3759, 0], ["Pd", "4h", 0.0123, 0.7501, 0.5], ["Au", "2d", 0, 0.5, 0.5]], "relaxed_in": "r²SCAN", "starting_structure": "a calculated one from the Alexandria database"}, "values": {"mean_charges_e": {"Sc": 1.67, "Pd": -0.53, "Au": -0.67}, "mean_basin_volumes_Å3": {"Sc": 9.9, "Pd": 17.6, "Au": 19.8}}, "ground_state": {"method": "r²SCAN", "program": "our DFT code", "energy_above_hull_meV_per_atom": 0, "magnetic_order": "none"}, "run_times": {"this_property": ["Our DFT code, r²SCAN single point with Bader charges (16 atoms, 378 k-points): 22 s on 16 vCPUs (AMD EPYC)."]}}